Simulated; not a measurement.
{"series": "Capture at the levels of S_Ge in germanium", "what_changes": "the charge", "about": "These values are gathered from the members' own records, and the series may have further members that aren't given here. A pair of members is compared in the methods that have both. The methods disagree on it if two put it in opposite orders, each by more than any stated margin, and it's otherwise too close to tell if one is within that margin. Signs are counted likewise. A percentage is null where the mean size is within the margin. Agreement between methods doesn't show that they're right.", "quantities": [{"quantity": "the level above the valence band, in eV", "methods_and_checks": ["DFT, in supercells of 120 to 224 sites, with the screened hybrid HSE06, r²SCAN with 1/ε∞ of exact exchange (DD-r²SCAN), the middle-range hybrid HISS and plain r²SCAN. Each has its own band edges and its own curves, along the line between the two charges' minima. A small v is a vacancy. HSE06's levels passed their lab check, missing 55 measured ones, mostly in Si, Ge and GaN, by 0.13 eV on average (10% of the gap), while HISS's and r²SCAN's failed it. HSE06's differences within a host missed by 0.14 eV, nearly their own mean size, its only three in oxides were about 0.4 eV too shallow, and no gate oxide or silicon nitride was checked."], "members": [{"member": "(+2/+1)", "HSE06": 0.29, "DD-r²SCAN": 0.19, "HISS": 0.5}, {"member": "(+1/0)", "note": "Its own record has further notes. In S_Ge(0), S has left its site.", "HSE06": 0.44, "DD-r²SCAN": 0.42, "HISS": 0.57, "r²SCAN": 0.33}]}, {"quantity": "the mean of the two charges' relaxation energies, in eV", "methods_and_checks": ["DFT, in supercells of 120 to 224 sites, with the screened hybrid HSE06, r²SCAN with 1/ε∞ of exact exchange (DD-r²SCAN), the middle-range hybrid HISS and plain r²SCAN. Each has its own band edges and its own curves, along the line between the two charges' minima. A small v is a vacancy. These missed their lab check: 20 in HSE06, mostly in GaN, were too large by 0.17 eV on average (53% of their mean), as an offset and not a factor, though changes within a host were good to 28%."], "members": [{"member": "(+2/+1)"}, {"member": "(+1/0)", "note": "Its own record has further notes. In S_Ge(0), S has left its site. HSE06's and DD-r²SCAN's rest on an extended curve."}]}, {"quantity": "the classical barrier to capturing a hole, in eV, where the level is in the gap and the curves give one under 2.5", "methods_and_checks": ["DFT, in supercells of 120 to 224 sites, with the screened hybrid HSE06, r²SCAN with 1/ε∞ of exact exchange (DD-r²SCAN), the middle-range hybrid HISS and plain r²SCAN. Each has its own band edges and its own curves, along the line between the two charges' minima. A small v is a vacancy. These missed their lab check: half of 16 in HSE06 were 0.12 to 2.3 eV where the measured activation energy is under 0.09, so a high one doesn't show that the real capture is slow."], "members": [{"member": "(+2/+1)", "r²SCAN": 0.0}, {"member": "(+1/0)", "note": "Its own record has further notes. In S_Ge(0), S has left its site.", "HISS": 0.0}]}]}